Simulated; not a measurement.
{"formula": "BaCu3Ti4O12", "space_group": "Im-3", "property": "relaxed structure and formation energy", "method": {"name": "r²SCAN", "program": "dft", "known_error": "On oxides and halides in our tests, it missed measured formation enthalpies by 0.07 eV per atom and volumes by 1% on average. Its competing phases and elements may have used any of our builds. Put on one zero, their energies agreed within 0.13 meV per atom in nine of ten, but about one magnetic run in fifty ended in another state."}, "notes": ["A learned potential took the relaxation's first steps, and DFT finished it. No distortion of lower symmetry was looked for, except any that an order of spins or orbitals brings, so the crystal may be unstable against one.", "The hull is built from a list of measured and predicted phases of these elements, in the same method. Most of those were relaxed by a learned potential and then loosely by DFT, which in a few left the potential's cell as it was.", "In our tests the cohesive energies of 22 transition metals missed by 0.4 eV per atom on average, and a compound carries its elements' errors in proportion.", "The formation energy is relative to bcc Ba, fcc Cu, ω-Ti (lower in r²SCAN than its usual form) and O₂ molecules.", "Our list of phases has no other structure of this formula, so none was compared.", "Its gap is called direct or indirect in the zone of the magnetic cell, which is twice as large as the crystal's primitive cell and folds its bands.", "r²SCAN can choose the wrong magnetic order, or give one to a crystal that really has none."], "caution": "Some of these results are doubtful; see the notes after them.", "values": {"formation_energy_eV_per_atom": -2.51, "energy_above_hull_meV_per_atom": 87, "cohesive_energy_eV_per_atom": 5.84, "band_gap_eV": 1.26, "gap_is_direct": false, "least_direct_gap_eV": 1.28, "density_g_per_cm3": 5.64, "volume_Å3_per_atom": 10.48, "magnetic_order": "antiferromagnetic", "kind_of_order_is_decided_in_this_method": true, "net_moment_μB_per_formula_unit": 0.0, "dimensions_of_bonding": 3, "is_polar": false, "nearest_neighbours_Å": {"Cu–O": 1.98, "Ti–O": 1.99, "Ba–O": 2.69}, "neighbours": {"Ba": "12 O at 2.69 Å [BaO₁₂ icosahedron]", "Cu": "8 O (4 at 1.98 and 4 at 2.77 Å) [CuO₄ square; 4 more O at 3.31 Å]", "Ti": "6 O at 1.99 Å [TiO₆ octahedron]", "O": "2 Cu at 1.98 and 2.77 Å, 2 Ti at 1.99 Å and 1 Ba at 2.69 Å"}, "shortest_distances_of_other_pairs_Å": {"Ba–Ti": 3.24, "Cu–Ti": 3.24, "Ba–Cu": 3.74, "Cu–Cu": 3.74, "Ti–Ti": 3.74}, "lowest_mixture_of_other_formulas": [{"formula": "Ba2Ti9O20", "space_group": "P-1", "share_of_atoms": 0.465, "formation_energy_eV_per_atom": -3.375, "structure_is_from": "the Materials Project"}, {"formula": "CuO", "space_group": "C2/c", "share_of_atoms": 0.3, "formation_energy_eV_per_atom": -0.771, "structure_is_from": "the Materials Project"}, {"formula": "Ba4Ti13O30", "space_group": "Cmce", "share_of_atoms": 0.235, "formation_energy_eV_per_atom": -3.389, "structure_is_from": "the Materials Project"}], "energy_above_that_mixture_meV_per_atom": 87}, "structure": {"cell": {"a": 7.484}, "sites": [["Ba", "2a", 0, 0, 0], ["Cu", "6b", 0, 0.5, 0.5], ["Ti", "8c", 0.25, 0.25, 0.25], ["O", "24g", 0, 0.1832, 0.3089]], "relaxed_in": "r²SCAN", "before_relaxation": {"source": "a calculated one from the Open Quantum Materials Database", "space_group": "Im-3", "cell": {"a": 7.5}, "sites": [["Ba", "2a", 0, 0, 0], ["Cu", "6b", 0, 0.5, 0.5], ["Ti", "8c", 0.25, 0.25, 0.25], ["O", "24g", 0, 0.1829, 0.3099]]}}, "notes_on_the_results": {"notes": ["Through its 12 O, Ba shares faces with 8 Ti, edges with 6 Cu, and corners with 12 Cu. Through its 8 O, Cu shares edges with 2 Ba, 4 Cu and 8 Ti, and corners with 4 Ba. Through its 6 O, Ti shares faces with 2 Ba, edges with 6 Cu, and corners with 6 Ti (Ti–O–Ti 141°).", "Without a U, the gap in r²SCAN of a compound with moments on an open d shell can be several times too narrow."]}, "run_times": {"relaxation_and_ground_state": ["The learned potential PET-MAD, first guess at the structure, which DFT may not use (20 atoms): 15 s on 4 vCPUs (Intel Xeon).", "r²SCAN single point, 5 runs (20 atoms): from 7 s (5×5×5 k-mesh, light settings) to 23 s (6×6×6 k-mesh, spin-polarised) on 4 vCPUs (AMD EPYC), summing to 65 s.", "r²SCAN single point, 4 runs (spin-polarised): from 10 s (20 atoms, 5×5×5 k-mesh, light settings) to 18 s (40 atoms, 54 k-points, light settings) on 16 vCPUs (AMD EPYC), summing to 53 s.", "r²SCAN relaxation (20 atoms, 5×5×5 k-mesh, spin-polarised, 5 steps): 12 s on 16 vCPUs (AMD EPYC).", "r²SCAN single point with band energies, 2 runs (40 atoms, 108 k-points, spin-polarised): 25 s (bands at 17 k-points) and 25 s (bands at 15 k-points) on 16 vCPUs (AMD EPYC).", "Together these used 36 vCPU-minutes."]}}